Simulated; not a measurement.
{"formula": "Hf3Cu6Ga5", "space_group": "Immm", "property": "relaxed structure and formation energy", "method": {"name": "r²SCAN", "program": "dft", "known_error": "On alloys and other crystals with few anions or none in our tests, it missed measured formation enthalpies by 0.05 eV per atom and volumes by 1.5% on average. Its competing phases and elements may have used any of our builds. Put on one zero, their energies agreed within 0.13 meV per atom in nine of ten, but about one magnetic run in fifty ended in another state."}, "notes": ["A learned potential took the relaxation's first steps, and DFT finished it. No distortion of lower symmetry was looked for, except any that an order of spins or orbitals brings, so the crystal may be unstable against one.", "The values with spin–orbit coupling rest on a further run, with no atom moved. All the others leave it out.", "The hull is built from a list of measured and predicted phases of these elements, in the same method. Most of those were relaxed by a learned potential and then loosely by DFT, which in a few left the potential's cell as it was.", "In our tests the cohesive energies of 22 transition metals missed by 0.4 eV per atom on average, and a compound carries its elements' errors in proportion.", "The states at the Fermi level are averaged over about 0.1 eV.", "A label such as Hf1 counts that element's sites, in the structure's order.", "The formation energy is relative to hcp Hf, fcc Cu and α-Ga.", "Our list of phases has no other structure of this formula, so none was compared."], "structure": {"cell": {"a": 4.048, "b": 8.746, "c": 11.663}, "sites": [["Hf", "2a", 0, 0, 0], ["Hf", "4i", 0, 0, 0.2969], ["Cu", "4h", 0, 0.1743, 0.5], ["Cu", "8l", 0, 0.28, 0.135], ["Ga", "2d", 0.5, 0, 0.5], ["Ga", "8l", 0, 0.3583, 0.3424]], "relaxed_in": "r²SCAN", "before_relaxation": {"source": "a guess, made by putting other elements into another crystal's structure, and relaxing or resizing it with learned potentials", "space_group": "Immm", "cell": {"a": 4.078, "b": 8.76, "c": 11.533}, "sites": [["Hf", "2a", 0, 0, 0], ["Hf", "4i", 0, 0, 0.2953], ["Cu", "4h", 0, 0.1733, 0.5], ["Cu", "8l", 0, 0.2808, 0.1347], ["Ga", "2d", 0.5, 0, 0.5], ["Ga", "8l", 0, 0.3583, 0.3436]]}}, "values": {"formation_energy_eV_per_atom": -0.337, "energy_above_hull_meV_per_atom": 13, "cohesive_energy_eV_per_atom": 4.38, "band_gap_eV": 0.0, "states_at_fermi_level_per_eV_per_atom": 0.36, "unenhanced_sommerfeld_coefficient_mJ_per_K2_per_mol_of_atoms": 0.84, "density_g_per_cm3": 10.18, "volume_Å3_per_atom": 14.75, "magnetic_order": "none", "formation_energy_with_spin_orbit_eV_per_atom": -0.335, "band_gap_with_spin_orbit_eV": 0.0, "states_at_fermi_level_with_spin_orbit_per_eV_per_atom": 0.36, "dimensions_of_bonding": 3, "is_polar": false, "nearest_neighbours_Å": {"Cu–Ga": 2.37, "Hf–Cu": 2.82}, "neighbours": {"Hf1": "4 Cu at 2.91 Å, 8 Ga at 3.00 Å and 2 Hf at 3.46 Å", "Hf2": "8 Cu (2 at 2.82, 4 at 2.90 and 2 at 3.09 Å), 8 Ga (4 at 2.88, 2 at 3.12 and 2 at 3.18 Å) and 1 Hf at 3.46 Å", "Cu1": "4 Ga (2 at 2.44 and 2 at 2.53 Å), 5 Cu (4 at 2.59 and 1 at 3.05 Å) and 2 Hf at 2.82 Å", "Cu2": "4 Ga (2 at 2.37, 1 at 2.49 and 1 at 2.51 Å), 2 Cu at 2.59 Å and 4 Hf (2 at 2.90, 1 at 2.91 and 1 at 3.09 Å)", "Ga1": "8 Cu (4 at 2.49 and 4 at 2.53 Å) and 4 Hf at 3.12 Å", "Ga2": "4 Cu (2 at 2.37, 1 at 2.44 and 1 at 2.51 Å), 1 Ga at 2.48 Å and 5 Hf (2 at 2.88, 2 at 3.00 and 1 at 3.18 Å)"}, "lowest_mixture_of_other_formulas": [{"formula": "HfCuGa", "space_group": "P6_3mc", "share_of_atoms": 0.579, "formation_energy_eV_per_atom": -0.467, "structure_is_from": "Alexandria"}, {"formula": "HfCu6Ga6", "space_group": "Immm", "share_of_atoms": 0.279, "formation_energy_eV_per_atom": -0.233, "structure_is_from": "Alexandria"}, {"formula": "Cu3Ga", "space_group": "P6_3/mmc", "share_of_atoms": 0.143, "formation_energy_eV_per_atom": -0.105, "structure_is_from": "the Materials Project"}], "energy_above_that_mixture_meV_per_atom": 13}, "notes_on_the_results": {"notes": ["The relaxed crystal is itself among the listed phases, one built by analogy with a form of Sc₃Cu₆Ga₅.", "No lower state came from starting with parallel or opposed spins."]}, "run_times": {"relaxation_and_ground_state": ["The learned potential PET-MAD, first guess at the structure, which DFT may not use (14 atoms): 18 s on 4 vCPUs (AMD EPYC).", "r²SCAN single point, 8 runs (14 atoms): from 26 s (48 k-points, spin-polarised) to 87 s (160 k-points, spin-polarised, light settings) on 4 vCPUs (Intel Xeon), summing to 5.7 min.", "r²SCAN single point, 4 runs: from 22 s (14 atoms, 432 k-points) to 59 s (28 atoms, 96 k-points, spin-polarised, light settings) on 16 vCPUs (Intel Xeon), summing to 2.8 min.", "r²SCAN relaxation (14 atoms, 288 k-points, 5 steps): 24 s on 16 vCPUs (Intel Xeon).", "r²SCAN single point with band energies (14 atoms, 288 k-points, bands at 193 k-points): 37 s on 16 vCPUs (Intel Xeon).", "r²SCAN single point with density of states (14 atoms, 128 k-points, 1,024-point k-mesh for the density of states): 19 s on 16 vCPUs (Intel Xeon).", "r²SCAN+SOC single point with density of states (14 atoms, 128 k-points, 1,024-point k-mesh for the density of states): 87 s on 16 vCPUs (Intel Xeon).", "Together these used 1.9 vCPU-hours."]}}